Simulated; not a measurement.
{"formula": "Y2Ir4CuGa3", "space_group": "P-4m2", "property": "plasma frequency and Fermi velocity", "method": {"name": "r²SCAN", "program": "The DFT code and BoltzTraP2 26.3.1", "known_error": "In our tests on 28 metals, its plasma frequencies missed the measured ones by 13% in the median and were mostly too high, most of all in the magnets Fe and FeSn, at 1.7 and 2.6 times the measured."}, "notes": ["BoltzTraP2 interpolated the bands from 288 irreducible k-points. The sums over the Fermi surface are at 300 K, without spin–orbit coupling. The plasma frequency is Drude's, unscreened. All electrons are taken to have one mean free path λ, which isn't calculated. Correlations that make electrons heavier are left out."], "structure": {"cell": {"a": 4.085, "c": 10.51}, "sites": [["Y", "2g", 0, 0.5, 0.2493], ["Ir", "1a", 0, 0, 0], ["Ir", "1b", 0.5, 0.5, 0], ["Ir", "2g", 0, 0.5, 0.6378], ["Cu", "1c", 0.5, 0.5, 0.5], ["Ga", "1d", 0, 0, 0.5], ["Ga", "2g", 0, 0.5, 0.8682]], "relaxed_in": "r²SCAN", "starting_structure": "a calculated one from the Alexandria database"}, "values": {"plasma_frequency_eV": 3.73, "rms_fermi_velocity_1e5_m_per_s": 4.75, "resistivity_times_mean_free_path_1e-16_ohm_m2": 17.6, "lowest_plasma_frequency_eV": 2.27, "highest_plasma_frequency_eV": 4.28, "resistivity_times_mean_free_path_along_best_axis_1e-16_ohm_m2": 13.5, "resistivity_times_mean_free_path_along_worst_axis_1e-16_ohm_m2": 43.4}, "ground_state": {"method": "r²SCAN", "program": "dft", "energy_above_hull_meV_per_atom": 62, "magnetic_order": "none"}, "notes_on_the_results": {"notes": ["The plasma frequency is 4.28 eV in the ab plane and 2.27 along c, with a root mean square of 3.73. On their own k-mesh, these sums have 0.41 states per eV and atom at the Fermi level.", "The resistivity times λ is 13.5 × 10⁻¹⁶ Ω m² in the ab plane and 43.4 along c, with a harmonic mean of 17.6."]}, "run_times": {"this_property": ["r²SCAN single point with band energies (10 atoms, 256 k-points, bands at 50 k-points): 35 s on 4 vCPUs (AMD EPYC).", "r²SCAN single point with band energies, 4 runs (10 atoms, 256 k-points): from 14 s (bands at 126 k-points) to 30 s (bands at 320 k-points) on 16 vCPUs, summing to 81 s.", "BoltzTraP2, band interpolation and Boltzmann transport, 3 runs (10 atoms, 10 bands): from 4 s (126 irreducible k-points) to 5 s (288 irreducible k-points) on 4 vCPUs (AMD EPYC), summing to 14 s.", "Together these used 25 vCPU-minutes."]}}